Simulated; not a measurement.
{"title": "Selective deposition: Ru(EtCp)₂ [bis(ethylcyclopentadienyl)ruthenium] on a layer of the inhibitor hexyne [3-hexyne] on bare Cu(111)", "layer": {"each_molecule_binds_by": "hexyne → C₆H₉* + ½ H₂", "molecules_in_the_full_cell": 4, "molecules_per_nm2": 2.7, "note": "The layer is taken as given here, whether or not it would form and last at a process's temperature."}, "notation": "A star marks what is bound to the surface, and an inhibitor's group is written as its formula in square brackets.", "series": [{"series": "Selective deposition: Ru(EtCp)₂ [bis(ethylcyclopentadienyl)ruthenium] on a layer of hexyne [3-hexyne] on each surface", "what_changes": "the surface"}, {"series": "Selective deposition: each precursor on a layer of hexyne [3-hexyne] on bare Cu(111)", "what_changes": "the precursor"}, {"series": "Selective deposition: Ru(EtCp)₂ [bis(ethylcyclopentadienyl)ruthenium] on a layer of each inhibitor on bare Cu(111)", "what_changes": "the inhibitor"}], "method": {"slab": "The slab was cut from the bulk crystal, with 4 atomic layers. The lowest 2 are held at the bulk's places. Its pattern was then repeated in a wider cell. Learned potentials proposed the layer's packing. For this record DFT relaxed all but the 54 held atoms of the slab's 168 (Cu₁₀₈C₂₄H₃₆), in a periodic cell of 13.08 by 13.08 Å at 120° (1.48 nm²) that is 30 Å high. Those atoms and that height are the full layer's.", "dft": "Plane-wave PAW DFT, with a cutoff of 510 eV (around which the plane waves fade out), a 2×2 mesh of k-points shifted from Γ by 0.5 and 0.5 of a step, Gaussian smearing of 0.2 eV and a dipole correction. Each gas is one molecule in a box, at the same cutoff. Structures were converged on r²SCAN+rVV10's own forces, to 0.05 eV/Å, or at worst 0.1, unless a doubt says otherwise, by our optimiser, in which a learned potential only chooses the next point. Each energy is then a single point with a search for lower electronic states, magnetic ones included. The values in optB88-vdW and rev-vdW-DF2 are such single points on r²SCAN+rVV10's structures, and not those methods' own minima or saddles.", "search": "The structures were proposed by the potential PET-MAD (PET-MAD-S 1.6, learned from r²SCAN without spin), with D3(BJ) added. For binding, the whole precursor was dropped on the layer from up to 28 starts, and the lowest were briefly annealed with the layer. A reaction's own start counts as bound too, unless the potential's way in to it has a hump that would hinder it. A lower start behind such a hump is noted, or listed as a reaction if it binds by over 1.8 eV. Each search's energies count from the lowest, in DFT, of a few forms of the layer alone, among them any lower one that it had itself made. These reactions were searched, unless a note says otherwise: up to three sorts with the face itself, at the roomiest places that the layer leaves, and the likeliest of a few sorts of attack on the inhibitor. For each, the precursor was lowered into the layer from up to 28 starts, held with its bonds half made, and annealed. The lowest structures were climbed to saddles, or scanned along those bonds. Where the top was low, the precursor was also drawn back out by stages, to look for a higher point on its way in. DFT then converged the best path's top and its products, but didn't follow the path between them. A saddle has a negative curvature in DFT along the reacting bonds, and may have soft unstable motions besides. Where none was reached, the top is a structure that springs held, without the springs' energy, which can lie above or below the true saddle. Where the way in has a top too, the values are for the one whose free energy at 500 K is estimated to be higher, and each rate takes whichever is higher by its own method and temperature. A second learned potential also annealed some of the best structures, and its structure is used where DFT found that clearly lower. A lower pose or path, or another reaction altogether, may exist.", "states": "All of these are r²SCAN+rVV10's, unless a key names another method. An atom's number is its place in the cell, and a bonded neighbour is any atom within about 1.3 times the sum of the covalent radii, which at a saddle can be a mere contact. Energies count from the surface before the step, with any arriving gas far away. The dipole is the whole cell's, and is positive where its positive end is on top. The room above a site is the mean distance to the inhibitors' nearest heavy atom from points 1.5, 3 and 4.5 Å above it, each counted up to 6 Å. Positions are those of the precursor and the atoms that hold it, with the vacuum along +z.", "rates": "Rates are by transition-state theory, from each named method's energies on r²SCAN+rVV10's structures, with a value for each temperature. The spread is the range of the methods' logarithms. rev-vdW-DF2 and optB88-vdW are close kin, so their agreement shows little. Gases are ideal, with their translation, rigid rotation, symmetry number and spin. Estimated vibrations come from a rule of ours, which turns a gas's rigid motions into soft vibrations and is fitted to calculated ones, so their prefactors are only typical ones. On 919 calculated states, most of them outside that fit, it misses the free energy's thermal part by 12% on average (about 13-fold in a rate at 280 °C), and by far more with bulky ligands, so it's shifted to match a like calculated state where there is one. For a bulky precursor that is bonded or reacting on an insulator's layer, that shift instead comes from fits of ours to how tightly its structure is held, made on about 4,000 calculated states. With each face left out in turn, they miss those states' thermal part by 5% on average (about threefold in a rate at 250 °C). They're less sure in the most crowded states, and at a top that is no saddle. On a conductor's layer the same fits are used, and are less sure, since they were made on insulators. They're corrected there by half of their mean miss on the clean face, for that precursor or else for others. Every site is taken to cover 0.2 nm², to match the calculated one, to ignore its neighbours and to trap each molecule that strikes it while it's empty. Desorption follows from that by detailed balance. “At once” marks a constant over kT/h, about 10¹³ s⁻¹, where this theory fails and no spread is given. A reaction's rate is how fast an unreacted site is converted for good, if that were its only reaction. A product can fall back until its by-product leaves, or until a further step uses it up, which is assumed to take a second. Only the time that a site spends unreacted is counted, so a rate can exceed that step's. An H atom that splits off an arriving molecule on a metal is assumed not to return. The rate includes the wait for a molecule, so it can't exceed the collisions, and methods that all reach that limit may still differ on the barrier. Tunnelling, other conformers and a weakly bound molecule's free gliding are left out, so the spread isn't the whole error. These are single steps on an ideal face, and not rates of growth."}, "known_errors": ["This method's transition states missed our check against measurements: r²SCAN+rVV10 put 18 of 19, mostly of small molecules on silicon and metals, lower against the gas than experiments do, and was off by 0.38 eV on average (76% of their mean size, or 3.7 decades in a rate at 250 °C), and rev-vdW-DF2 by 0.30 eV (59%). A second check judged r²SCAN+rVV10's mean errors by pass marks that we fixed beforehand. Its measurements are mostly of small molecules, and its desorptions mostly of weakly bound ones, near 200 K. The 55 free-energy barriers to desorption from metals were 22% off, mostly too high, which passes, but is no better than guessing one value for all (rev-vdW-DF2 was 30% off, mostly too low, and misses). Without Au and Ag r²SCAN+rVV10's error is 32%, which would miss. The 31 on bare oxides and graphite were 18% off, which passes (rev-vdW-DF2 was 29% off, and misses). The 20 prefactors of desorption were 1.5 decades off, mostly too high, which only just passes, but is no better than guessing one value for all. The 16 free-energy barriers to a first reaction on metals were 26% off, mostly too low, which misses (rev-vdW-DF2 was 26% off, mostly too low, and misses). The 14 free-energy barriers to a layer's decomposition on metals were 51% off, mostly too high, which misses, and is no better than guessing one value for all (rev-vdW-DF2 was 50% off, and misses). The worst was four times too high, in a perfect layer that left its fragments no free site, and 3 more layers gave no value. The 10 chances that a precursor reacts at a collision were 4.2 decades off, too high in 8, which misses, and is no better than guessing one value for all (rev-vdW-DF2 was 4.0 decades off, too high in 8, and misses). About half of those references are our estimates from the dose that saturates a face, whereas the calculation is for its best site. The 12 chances that H₂ or CH₄ reacts at a collision with a metal were 1.6 decades off, too high in 12, which passes (rev-vdW-DF2 was 1.0 decades off, too high in 10, and passes). The 43 full layers' densities were 27% off, which misses. On metals the outcome was right for 42 of 43 molecules that react on heating, and 18 of 27 that leave whole, which misses. Another 5 of its slowest cases hadn't ended. No rate was checked for a precursor of Mo, Ru or Hf, on a native oxide, or for any precursor on a layer.", "The layer is one packing in a small periodic cell, on an ideal slab, and a missing molecule repeats in every cell. A real layer has a range of gaps, and boundaries and dirt, and can spread aside to make room. A co-reactant can also change it, as by hydrolysing a silane's remaining ligands. So these numbers don't say whether a real film grows. No barrier in a layer has been checked against a measurement.", "Forty cases on layers were searched again, from another seed and with twice the effort. In r²SCAN+rVV10, 76 bound states moved by 0.06 eV on average (5% of the binding), and three were lower by 0.2 to 0.9 eV. 126 reactions' tops moved by 0.15 eV (13% of their mean distance from the gas's level): 12 were lower by 0.2 to 1.3 eV, and 14 higher by 0.2 to 1.0. So the fastest rate at 250 °C moved over a hundredfold on 17 of 75 faces. Both searches share their potentials and their rules for sites, and can miss the same path.", "Outside the rates, energies are electronic ones, extrapolated to no smearing, with no zero-point, thermal or entropy terms and no spin–orbit coupling. They hold for this slab and coverage, and the slab's size wasn't varied for this case.", "These are calculated steps on ideal slabs, and no forecast of whether or where a film grows, even where the methods agree. A rule that we built on such steps called 22 of 50 published cases of selective deposition rightly (44%), where always saying “no selectivity” gets 25."], "on_the_full_layer": {"the_layer_alone": {"room_above_the_roomiest_site_Å": 2.8, "work_function_eV": 3.19, "dipole_e_Å": 1.44}, "binding": {"value": {"quantity": "adsorption energy of the whole precursor, which is negative where it binds", "eV": {"r²SCAN+rVV10": -0.67, "optB88-vdW": -0.8, "rev-vdW-DF2": -0.56}, "agreement": "The slab's 3 methods with dispersion agree on the sign, and span 0.24 eV, or 36% of r²SCAN+rVV10's value."}, "held_by": "no bond or hydrogen bond, going by distances", "shortest_distances_Å": {"its Ru to an inhibitor's H": 2.91}, "height_of_its_Ru_above_the_undisturbed_layer's_highest_heavy_atom_Å": 2.3, "bader_charge_of_the_bound_molecule_e": 0.02}, "reactions": [{"sort": "scission of its Ru–EtCp bond", "equation": "Ru(EtCp)₂ → Ru(EtCp)* + EtCp*"}, {"sort": "scission of one of its C–H bonds", "equation": "Ru(EtCp)₂ → C₁₄H₁₇Ru* + H*, by C–H scission", "outcome": "DFT converged a saddle.", "doubts": ["Some of these results are doubtful; see the notes after them."], "values": [{"quantity": "energy of the saddle, from the layer and the gas apart", "eV": {"r²SCAN+rVV10": 1.15, "optB88-vdW": 1.11, "rev-vdW-DF2": 1.32}, "agreement": "The slab's 3 methods with dispersion agree on the sign, and span 0.21 eV, or 18% of r²SCAN+rVV10's value."}, {"quantity": "barrier, from the bound precursor to the saddle", "eV": {"r²SCAN+rVV10": 1.82, "optB88-vdW": 1.91, "rev-vdW-DF2": 1.88}, "agreement": "The slab's 3 methods with dispersion span 0.09 eV, or 5% of r²SCAN+rVV10's value."}, {"quantity": "that top less the same reaction's on the clean face, each from its own reactants apart, in its own cell and at its own best site, which needn't be the same one", "eV": {"r²SCAN+rVV10": 1.19, "optB88-vdW": 0.93, "rev-vdW-DF2": 0.98}, "agreement": "The slab's 3 methods with dispersion agree on the sign, and span 0.26 eV, or 22% of r²SCAN+rVV10's value."}, {"quantity": "reaction energy with all the products on the surface, from the layer and the gas apart", "eV": {"r²SCAN+rVV10": 0.37, "optB88-vdW": 0.41, "rev-vdW-DF2": 0.64}, "agreement": "The slab's 3 methods with dispersion agree on the sign, and span 0.27 eV, or 73% of r²SCAN+rVV10's value."}], "states": [{"state": "the reaction's top", "energy_eV": 1.15, "lengths_Å": {"C173–H180": 1.76, "H180–Cu95": 1.59, "C173–Cu95": 2.17}, "height_of_its_Ru_above_the_undisturbed_layer's_highest_heavy_atom_Å": 2.3, "bonded_neighbours_Å": {"Cu95": "H180 1.59, C173 2.17, 9 Cu at 2.49 to 2.66", "C173": "H181 1.09, H182 1.09, C172 1.51, Cu95 2.17", "H180": "Cu95 1.59, Cu90 1.83"}, "bader_charges_e": {"Cu95": 0.17, "C173": -0.17, "H180": -0.12}, "work_function_eV": 3.1, "dipole_e_Å": 1.52}, {"state": "the products on the surface", "energy_eV": 0.37, "lengths_Å": {"C173–H180": 2.99, "H180–Cu95": 2.99, "C173–Cu95": 2.02}, "height_of_its_Ru_above_the_undisturbed_layer's_highest_heavy_atom_Å": 2.1, "bonded_neighbours_Å": {"Cu95": "C173 2.02, 9 Cu at 2.44 to 2.62", "C173": "H181 1.09, H182 1.10, C172 1.53, Cu95 2.02", "H180": "Cu91 1.67, Cu90 1.72, Cu86 1.72"}, "bader_charges_e": {"Cu95": 0.12, "C173": -0.22, "H180": -0.31}, "work_function_eV": 3.19, "dipole_e_Å": 1.43}], "positions_Å": {"the reaction's top": "Cu90 -5.78 10.04 12.10; Cu95 -3.62 8.80 12.31; Ru169 -3.90 8.47 18.52; C170 -2.24 8.98 17.20; C171 -3.35 9.80 16.84; C172 -3.97 9.96 15.47; C173 -3.56 8.89 14.48; C174 -3.69 10.58 17.99; C175 -2.78 10.27 19.04; C176 -1.88 9.27 18.55; H177 -1.75 8.27 16.56; H178 -5.05 9.99 15.58; H179 -3.68 10.95 15.08; H180 -4.36 9.86 13.24; H181 -4.02 7.93 14.69; H182 -2.47 8.80 14.46; H183 -4.48 11.32 18.03; H184 -2.77 10.71 20.03; H185 -1.07 8.82 19.11; C186 -4.67 7.48 20.29; C187 -5.77 7.99 19.54; C188 -6.79 8.96 20.06; C189 -7.52 9.74 18.97; C190 -5.75 7.34 18.27; C191 -4.64 6.44 18.24; C192 -3.97 6.53 19.50; H193 -4.41 7.78 21.30; H194 -7.52 8.41 20.66; H195 -6.29 9.66 20.74; H196 -8.14 9.08 18.36; H197 -6.81 10.24 18.31; H198 -8.18 10.49 19.40; H199 -6.47 7.48 17.47; H200 -4.36 5.79 17.42; H201 -3.10 5.97 19.79"}, "notes_on_the_results": {"doubts": ["Its saddle wasn't followed down to the reactants and the products.", "The search moved inhibitors by up to 2.0 Å across the face, and the energies include that. No barrier to those moves was calculated, so the layer may block more than this shows."]}}], "not_searched": ["No attack on the inhibitor was searched, since none of the usual sorts suits it and this precursor."], "rates": {"celsius": [150, 250, 350], "gas_pressure_Pa": 10, "log10_collisions_with_a_site_per_second": [4.2, 4.1, 4.1], "the_whole_molecule": {"vibrations": "estimated", "entropy_of_adsorption_J_per_mol_K_at_250_C_and_1_bar": -198, "desorption": {"log10_prefactor_per_second_at_250_C": 18.2, "arrhenius_activation_energy_eV_at_250_C": {"r²SCAN+rVV10": 0.56, "optB88-vdW": 0.69}, "log10_rate_constant_per_second": {"r²SCAN+rVV10": [11.5, 12.8, "at once"], "rev-vdW-DF2": [12.8, "at once", "at once"], "optB88-vdW": [10.1, 11.6, 12.7], "spread": [2.7, null, null]}}, "log10_share_of_sites_taken_if_it_did_not_react": {"r²SCAN+rVV10": [-7.4, -8.7, -9.6], "rev-vdW-DF2": [-8.7, -9.8, -10.5], "optB88-vdW": [-5.9, -7.5, -8.6], "spread": [2.8, 2.3, 1.9]}}, "reactions": [{"equation": "Ru(EtCp)₂ → Ru(EtCp)* + EtCp*"}, {"equation": "Ru(EtCp)₂ → C₁₄H₁₇Ru* + H*, by C–H scission", "note": "By r²SCAN+rVV10 at 150 °C its H could return within a second, so its rate holds only if that H is carried off.", "vibrations": "estimated", "over_its_transition_state_from_the_bound_molecule": {"log10_prefactor_per_second_at_250_C": 13.1, "arrhenius_activation_energy_eV_at_250_C": {"r²SCAN+rVV10": 1.64, "rev-vdW-DF2": 1.71, "optB88-vdW": 1.73}, "log10_rate_constant_per_second": {"r²SCAN+rVV10": [-6.4, -2.7, -0.1], "rev-vdW-DF2": [-7.2, -3.3, -0.7], "optB88-vdW": [-7.5, -3.5, -0.8], "spread": [1.1, 0.8, 0.7]}}, "log10_reverse_rate_constant_per_second": {"r²SCAN+rVV10": [3.7, 5.4, 6.5], "rev-vdW-DF2": [4.8, 6.3, 7.3], "optB88-vdW": [4.6, 6.1, 7.1], "spread": [1.1, 0.9, 0.8]}, "log10_chance_that_a_colliding_molecule_reacts_before_it_leaves": {"r²SCAN+rVV10": [-18.0, -15.5, -13.8], "rev-vdW-DF2": [-20.0, -17.2, -15.2], "optB88-vdW": [-17.5, -15.2, -13.5], "spread": [2.5, 2.0, 1.7]}, "log10_rate_per_site_per_second_if_it_were_the_only_reaction": {"r²SCAN+rVV10": [-13.8, -11.4, -9.7], "rev-vdW-DF2": [-15.8, -13.1, -11.1], "optB88-vdW": [-13.3, -11.0, -9.4], "spread": [2.5, 2.1, 1.7]}}]}}, "on_the_layer_with_one_molecule_missing": {"the_layer_alone": {"room_above_the_roomiest_site_Å": 3.1, "work_function_eV": 3.39, "dipole_e_Å": 1.29}, "binding": {"value": {"quantity": "adsorption energy of the whole precursor, which is negative where it binds", "eV": {"r²SCAN+rVV10": -1.04, "optB88-vdW": -1.19, "rev-vdW-DF2": -0.89}, "agreement": "The slab's 3 methods with dispersion agree on the sign, and span 0.30 eV, or 29% of r²SCAN+rVV10's value."}, "held_by": "no bond or hydrogen bond, going by distances", "shortest_distances_Å": {"its H to the face's Cu": 2.77}, "height_of_its_Ru_above_the_undisturbed_layer's_highest_heavy_atom_Å": 1.5, "bader_charge_of_the_bound_molecule_e": -0.02}, "reactions": [{"sort": "scission of its Ru–EtCp bond", "equation": "Ru(EtCp)₂ → Ru(EtCp)* + EtCp*", "outcome": "Its products didn't keep their bonds as DFT relaxed them."}, {"sort": "scission of one of its C–H bonds", "equation": "Ru(EtCp)₂ → C₁₄H₁₇Ru* + H*, by C–H scission"}], "not_searched": ["No attack on the inhibitor was searched, since none of the usual sorts suits it and this precursor."], "rates": {"celsius": [150, 250, 350], "gas_pressure_Pa": 10, "log10_collisions_with_a_site_per_second": [4.2, 4.1, 4.1], "the_whole_molecule": {"vibrations": "estimated", "entropy_of_adsorption_J_per_mol_K_at_250_C_and_1_bar": -198, "desorption": {"log10_prefactor_per_second_at_250_C": 18.2, "arrhenius_activation_energy_eV_at_250_C": {"r²SCAN+rVV10": 0.93, "rev-vdW-DF2": 0.78, "optB88-vdW": 1.08}, "log10_rate_constant_per_second": {"r²SCAN+rVV10": [7.2, 9.3, 10.7], "rev-vdW-DF2": [8.9, 10.7, 11.9], "optB88-vdW": [5.4, 7.9, 9.5], "spread": [3.5, 2.8, 2.4]}}, "log10_share_of_sites_taken_if_it_did_not_react": {"r²SCAN+rVV10": [-3.0, -5.2, -6.6], "rev-vdW-DF2": [-4.8, -6.6, -7.8], "optB88-vdW": [-1.2, -3.7, -5.4], "spread": [3.6, 2.9, 2.4]}}, "reactions": [{"equation": "Ru(EtCp)₂ → C₁₄H₁₇Ru* + H*, by C–H scission"}]}}, "run_times": ["annealing of the layer with the learned potential PET-MAD and D3(BJ), 2 runs (153 to 168 atoms): 772 to 886 s each on 16 vCPUs (AMD EPYC).", "search for the precursor's poses on the layer with the learned potential PET-MAD and D3(BJ), 2 runs (186 to 201 atoms): 734 to 930 s each on 16 vCPUs (AMD EPYC, Intel Xeon).", "search for the precursor's reaction in the layer with the learned potential PET-MAD and D3(BJ), 4 runs (186 to 201 atoms): 2,345 to 3,066 s each on 16 vCPUs (AMD EPYC, Intel Xeon).", "r²SCAN+rVV10 relaxation of a molecule in the DFT code, with the learned potential PET-MAD choosing the steps (33 atoms): 253 s on 16 vCPUs (AMD EPYC).", "r²SCAN+rVV10 single point of a molecule in the DFT code, with a search for lower electronic states (33 atoms): 33 s on 16 vCPUs (AMD EPYC).", "r²SCAN+rVV10 relaxation, with the learned potential PET-MAD choosing the steps, 14 runs (153 to 201 atoms): 79 to 2,584 s each on 16 vCPUs (AMD EPYC, Intel Xeon).", "anneals by molecular dynamics, and relaxations with a learned potential, and not DFT, 6 runs (186 to 201 atoms): 82 to 257 s each on one shared H100.", "r²SCAN+rVV10 single point, with a search for lower electronic states, 9 runs (153 to 201 atoms): 1,255 to 4,009 s each on 16 vCPUs (AMD EPYC, Intel Xeon).", "r²SCAN+rVV10 held relaxation, with the learned potential PET-MAD choosing the steps (201 atoms): 1,221 s on 16 vCPUs (Intel Xeon).", "r²SCAN+rVV10 search for a saddle in the DFT code, with the learned potential PET-MAD choosing the steps, 4 runs (186 to 201 atoms): 374 to 2,279 s each on 16 vCPUs (AMD EPYC, Intel Xeon).", "rev-vdW-DF2 single point, with a search for lower electronic states, 9 runs (153 to 201 atoms): 598 to 3,300 s each on 16 vCPUs (AMD EPYC, Intel Xeon).", "optB88-vdW single point, with a search for lower electronic states, 9 runs (153 to 201 atoms): 620 to 3,898 s each on 16 vCPUs (AMD EPYC, Intel Xeon).", "rev-vdW-DF2 single point of a molecule in the DFT code, with a search for lower electronic states (33 atoms): 31 s on 16 vCPUs (Intel Xeon).", "optB88-vdW single point of a molecule in the DFT code, with a search for lower electronic states (33 atoms): 23 s on 16 vCPUs (AMD EPYC)."]}